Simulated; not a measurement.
{"formula": "Ba2Pd(PO4)2", "space_group": "C2/m", "property": "orbital make-up of the electronic states", "method": {"name": "r²SCAN, with Löwdin's projections of the states", "program": "our DFT code", "known_error": "In our tests on 61 crystals, our DFT code and VASP agreed within 0.05 eV on a centre and 1 point on a share nine times in ten, but another choice of orbitals often changes a share by 10 to 60% of itself, and typically moves a centre by 0.1 eV, or by 0.3 for an early metal's d and 0.7 for a metal's p."}, "notes": ["Our DFT code projects the states on free atoms' orbitals, made orthogonal by Löwdin's method, and our own script averages over energy, so counts and shares are approximate.", "A shell's centre is the mean energy of the middle 80% of its filled states, over all its element's atoms, and its marks are the means around their 10% and 90% points. Its count includes its share of the bonds, so a formally empty shell has one too.", "What a shell has below the lowest energy that is counted, as in the 2s bands of N, O and F, is left out, so its count can be short.", "Energies are from the valence-band top, and states are counted down to −12 eV, or −17 for Ba 5p. A shell may have gaps between its marks, so its centre is a mean and needn't be a level. Weight in a distant band can pull a mark far out, and the centre too.", "The shares of the highest filled and the lowest empty state are means over any states that are degenerate with them. Those within 0.3 eV can differ, since a flatter band nearby can outweigh that state.", "The rest of the states lies in shells that aren't named, such as most elements' outer s, or in no orbital, as between the atoms. Most metals' empty p shells aren't projected on, so their neighbours' counts and shares take in part of that weight.", "The empty d shell of Ba is projected on for the shares, and not for the counts.", "The d shell of Ba is wide enough to take in part of the neighbours' states, so its weight in the filled states can be too high.", "These states are calculated without spin–orbit coupling, which would split Ba 5p.", "The remaining notes are on the crystal's structure and ground state.", "In our tests on compounds of Rh, Ir, Pd, Pt or Au with oxygen or a halogen, the gap in r²SCAN was typically 30 to 50% narrower than HSE06's, which may itself be too wide."], "structure": {"cell": {"a": 12.248, "b": 5.196, "c": 6.909, "beta": 104.83}, "sites": [["Ba", "4i", 0.3283, 0, 0.2867], ["Pd", "2a", 0, 0, 0], ["P", "4i", 0.3644, 0, 0.7949], ["O", "4i", 0.2446, 0, 0.6554], ["O", "4i", 0.453, 0, 0.6777], ["O", "8j", 0.1274, 0.2598, 0.0648]], "relaxed_in": "r²SCAN", "starting_structure": "a calculated one, made by putting other elements into a structure from the Materials Project or the Crystallography Open Database and relaxing it with the learned potential PET-OMat"}, "values": {"filled_shells": {"Ba 5p": {"electrons_per_atom": 5.9, "centre_eV": -11.0, "lower_mark_eV": -11.1, "upper_mark_eV": -9.7}, "Pd 4d": {"electrons_per_atom": 8.6, "centre_eV": -1.35, "lower_mark_eV": -5.2, "upper_mark_eV": -0.2}, "P 3p": {"electrons_per_atom": 1.1, "centre_eV": -5.65, "lower_mark_eV": -6.9, "upper_mark_eV": -3.2}, "O 2p": {"electrons_per_atom": 5.1, "centre_eV": -3.51, "lower_mark_eV": -6.9, "upper_mark_eV": -1.3}}, "shares_within_0.3_eV_of_the_valence_band_top_percent": {"Pd 4d": 60, "O 2p": 34, "Ba 5d": 1, "the rest": 4}, "shares_within_0.3_eV_of_the_conduction_band_bottom_percent": {"Pd 4d": 56, "O 2p": 29, "P 3p": 3, "Ba 5d": 1, "the rest": 11}, "shares_of_the_highest_filled_state_percent": {"Pd 4d": 56, "O 2p": 39, "Ba 5d": 1, "the rest": 3}, "shares_of_the_lowest_empty_state_percent": {"Pd 4d": 56, "O 2p": 28, "P 3p": 3, "Ba 5d": 1, "the rest": 12}}, "ground_state": {"method": "r²SCAN", "program": "our DFT code", "energy_above_hull_meV_per_atom": 6, "magnetic_order": "none"}, "notes_on_the_results": {"notes": ["The highest energy at which Ba 5p holds most of the states is −10.81 eV, and the next band begins 1.90 eV above that."]}, "run_times": {"this_property": ["Our DFT code, r²SCAN single point with density of states, 2 runs (13 atoms, 144 k-points, 1,296-point k-mesh for the density of states): 26 to 33 s each on 16 vCPUs (AMD EPYC).", "Of these, the runs added for the analysis of the shells (methods run: r²SCAN) used 8.8 vCPU-minutes.", "Of these, the runs added for the analysis of the band edges (methods run: r²SCAN) used 6.9 vCPU-minutes.", "A calculation may also rest on runs that weren't added for it."]}}